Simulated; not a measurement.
{"formula": "Cd3As2", "space_group": "I4_1/acd", "property": "relaxed structure and ground state", "method": {"name": "BLYP", "program": "dft", "in_general": "The crystal is relaxed with density functional theory in a plane-wave PAW code, using BLYP, a GGA functional, with spin. DFT starts from a learned potential's guess (PET-MAD or PET-OMat) where that lies near the starting structure, and from the starting structure too where the guess goes far. A few collinear magnetic orders are tried wherever a moment survives, and the relaxation keeps the starting symmetry unless such an order lowers it. All this is at 0 K, for perfectly ordered crystals, without zero-point energy, spin–orbit coupling, a Hubbard U or long-range dispersion forces."}, "structure": {"origin_choice": 2, "cell": {"a": 13.261, "c": 26.573}, "sites": [["Cd", "32g", 0.1035, 0.147, 0.3231], ["Cd", "32g", 0.1193, 0.0925, 0.0613], ["Cd", "32g", 0.1121, 0.1045, 0.6971], ["As", "16d", 0, 0.25, 0.2466], ["As", "16e", 0.2483, 0, 0.25], ["As", "32g", 0.0031, -0.0003, 0.627]], "relaxed_in": "BLYP", "starting_structure": "a measured one from the Crystallography Open Database", "before_relaxation": {"space_group": "I4_1/acd", "origin_choice": 2, "cell": {"a": 12.633, "c": 25.427}, "sites": [["Cd", "32g", 0.1078, 0.1383, 0.3225], ["Cd", "32g", 0.1188, 0.1061, 0.0625], ["Cd", "32g", 0.1196, 0.1105, 0.6975], ["As", "16d", 0, 0.25, 0.2507], ["As", "16e", 0.2392, 0, 0.25], ["As", "32g", 0.0079, 0.004, 0.6268]]}}, "values": {"volume_Å3_per_atom": 29.2, "density_g_per_cm3": 5.54, "formation_energy_eV_per_atom": -0.137, "band_gap_eV": 0.0, "magnetic_order": "none"}, "measured": ["Measured at 100 K: a = 12.633 Å and c = 25.427 Å (Ali et al., Inorganic Chemistry, 2014; COD 4337945). The relaxed volume is 15.2% larger. In the measured cell, the relaxed fractional coordinates put every atom within 0.18 Å of its measured place."], "notes_on_the_results": {"notes": ["Relaxed Cd₃As₂: space group I4_1/acd, 80 atoms in the primitive cell, 29.20 Å³ per atom, 5.54 g/cm³", "Neighbours: Cd1 has 4 As (3 at 2.74 to 2.81 and 1 at 3.36 Å) [CdAs₄ tetrahedron, uneven bonds, angles 98 to 119°]. Cd2 has 4 As (2 at 2.67 to 2.68 and 2 at 3.04 to 3.20 Å, the nearest two 126° apart) and 1 Cd at 3.46 Å [CdAs₄ tetrahedron, uneven bonds, angles 95 to 126°]. Cd3 has 4 As (3 at 2.71 to 2.77 and 1 at 3.29 Å) [CdAs₄ tetrahedron, uneven bonds, angles 100 to 118°]. As1 has 6 Cd (2 at 2.77, 2 at 2.81 and 2 at 3.04 Å). As2 has 6 Cd (2 at 2.67, 2 at 2.71 and 2 at 3.36 Å). As3 has 6 Cd (4 at 2.68 to 2.75 and 2 at 3.20 to 3.29 Å).", "Formation energy: −0.137 eV per atom, from hcp Cd (space group P6_3/mmc) and grey As (space group R-3m).", "Magnetism: no moments. No lower state came from starting with parallel spins.", "Band gap (BLYP): none, or under 0.05 eV, as the valence and conduction bands touch or nearly do. The density of states at the Fermi level, averaged over about 0.1 eV, is under 0.02 per eV per atom."]}, "run_times": {"this_calculation": ["The learned potential PET-MAD, first guess at the structure, which DFT may not use (80 atoms): 16 s on 4 vCPUs (AMD EPYC).", "BLYP single point, 5 runs (80 atoms): from 69 s (16 k-points, light settings) to 2.0 min (75 k-points) on 16 vCPUs, summing to 7.9 min.", "BLYP relaxation (80 atoms, 3×3×3 k-mesh, 5 steps): 1.9 min on 16 vCPUs (AMD EPYC).", "BLYP single point with band energies, 2 runs (80 atoms, 3×3×3 k-mesh): 48 s (bands at 3 k-points) and 3.7 min (bands at 37 k-points) on 16 vCPUs.", "Together these used 3.8 vCPU-hours."]}}